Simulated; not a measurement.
{"material": "amorphous Si₅₉B₄₁ oxynitride with 52% N", "nominal_atomic_percent": {"B": 16.91, "N": 30.55, "O": 28.2, "Si": 24.33}, "how_its_cells_were_made": "The learned potential PET-MAD-S 1.6 cooled 6 melts of about 103 atoms (starting temperature 3800 to 4300 K) at 110 to 120 K/ps, with its pressure corrected to DFT's, to 45% of their starting temperature, and then to 300 K in a few ps. VASP, in r²SCAN+rVV10 without spin, then relaxed each glass's atoms and volume at 0 K. Springs kept the hot anions from pairing. So fast a quench leaves more disorder than a real glass has, and the composition may really crystallise or unmix.", "caution": "Some of these results are doubtful; see the notes after them.", "cell": "Number 4 of 6. One cell's values scatter about the glass's.", "atoms_in_the_cell": {"B": 17, "N": 31, "O": 29, "Si": 25}, "structure": {"method": "A learned potential's quench, last relaxed in r²SCAN+rVV10 by our DFT code.", "cubic_cell_side_angstrom": 11.037, "positions_angstrom": {"B": [[5.88, 1.42, 8.56], [8.99, 9.93, 6.23], [9.15, 6.2, 3.38], [3.49, 5.89, 7.92], [7.95, 8.31, 4.35], [0.36, 0.16, 1.17], [0.54, 5.66, 8.68], [7.68, 5.98, 5.19], [6.21, 8.39, 2.43], [5.13, 0.05, 6.6], [7.3, 5.86, 10.04], [2.71, 5.66, 2.16], [5.12, 6.07, 2.5], [9.06, 4.11, 4.49], [1.57, 8.98, 0.64], [10.08, 6.16, 1.06], [5.83, 10.4, 1.15]], "N": [[9.48, 0.24, 6.0], [3.72, 0.33, 6.58], [5.83, 0.2, 7.99], [8.94, 6.38, 1.94], [6.19, 9.02, 1.09], [7.74, 4.54, 4.93], [7.51, 9.71, 9.74], [5.95, 4.02, 6.91], [0.95, 5.37, 9.92], [9.54, 2.76, 4.78], [2.21, 8.07, 0.03], [9.93, 5.08, 3.88], [1.45, 5.73, 2.73], [5.54, 2.44, 1.48], [5.57, 10.72, 5.23], [4.62, 6.62, 7.36], [0.93, 10.4, 7.19], [6.8, 5.34, 8.81], [6.19, 5.25, 2.05], [5.6, 0.13, 10.93], [6.09, 2.45, 9.39], [5.58, 3.07, 3.92], [0.48, 9.75, 1.0], [10.19, 2.93, 9.99], [10.92, 2.24, 7.18], [3.15, 6.6, 9.12], [7.01, 8.96, 3.5], [1.02, 4.09, 5.2], [8.32, 6.89, 4.3], [9.3, 0.78, 9.13], [0.21, 5.78, 7.41]], "O": [[10.62, 7.2, 0.37], [2.82, 4.91, 7.19], [8.57, 9.12, 5.25], [5.0, 8.9, 9.25], [10.38, 4.85, 0.84], [10.22, 0.76, 0.79], [2.73, 9.78, 5.01], [3.1, 8.85, 7.51], [6.98, 6.52, 6.24], [3.91, 5.59, 2.88], [7.31, 7.16, 10.44], [7.22, 1.99, 5.84], [8.9, 9.48, 7.5], [3.08, 2.87, 2.34], [5.77, 10.97, 2.42], [7.88, 0.57, 3.84], [7.87, 1.73, 0.24], [7.98, 3.66, 2.15], [3.74, 0.92, 3.64], [7.81, 4.93, 10.91], [10.14, 9.24, 9.75], [0.52, 3.12, 2.88], [2.94, 5.62, 0.75], [1.39, 0.88, 1.69], [8.81, 8.97, 0.91], [1.37, 3.16, 0.4], [0.78, 1.27, 5.12], [8.4, 3.17, 8.02], [5.35, 7.4, 2.68]], "Si": [[7.47, 8.64, 0.03], [0.54, 4.66, 3.53], [6.04, 5.74, 7.28], [6.91, 3.69, 8.35], [6.24, 1.74, 0.09], [0.2, 4.03, 10.77], [6.62, 10.6, 3.83], [4.43, 2.18, 2.88], [9.01, 10.13, 8.97], [0.11, 0.56, 6.49], [2.29, 6.46, 10.58], [6.51, 3.4, 5.39], [9.38, 1.54, 10.7], [7.81, 5.18, 1.49], [5.93, 10.21, 9.46], [2.45, 10.09, 6.68], [6.37, 3.59, 2.46], [0.08, 2.69, 5.48], [8.57, 1.38, 5.1], [1.59, 2.5, 1.86], [3.85, 10.96, 4.89], [9.76, 2.32, 8.41], [10.26, 8.79, 0.26], [4.03, 7.92, 8.39], [1.34, 4.92, 6.57]]}}, "density": {"method": "The volume that VASP's r²SCAN+rVV10 gave after the learned potential's quench.", "known_error": "It was 4% from the measured density (root mean square) in 45 oxide glasses and dense films.", "g_per_cm3": 2.2}, "thermal_conductivity": {"method": "Calculated by the harmonic theory of Allen and Feldman, in r²SCAN+rVV10 without spin, by our plane-wave PAW DFT code. That relaxed the cell's atoms again at its volume, to 0.003 eV/Å, and found its force constants by perturbation theory, at 500 eV and Γ. They were interpolated to 4×4×4 wavevectors, with the long-ranged forces of the Born charges. A mode's diffusivity sums its couplings to the others by the heat flux, and we gave that sum's delta function a Gaussian's standard deviation of 1.9 meV, which is four spacings of the lower half of the modes. The modes have Bose–Einstein statistics, and the structure is frozen at every temperature. Anharmonicity, the long free paths of sound waves, any electrons' heat and a film's interfaces are left out.", "known_error": "It usually reads low, and it failed its check on films. For about 55 bulk oxide glasses at room temperature, it gave a median 0.8 of the measured value, and 0.65 to 1.1 for eight in ten. About a quarter of those were measured as diffusivities, which we multiplied by our own heat capacities. For 19 oxide and nitride films the median was 0.8 too, but that range was 0.5 to 1.6, and it predicted the changes between one laboratory's films no better than assuming none. In–Zn and In–Ga–Zn oxides read 0.45 to 0.75, and no oxide of Hf or Zr could be checked. Other temperatures are nearly unchecked, and the cold values can be much lower still, as Si₃N₄'s was at 100 K.", "at_300_k_w_per_m_k": 0.843, "along_x_y_and_z_at_300_k_w_per_m_k": [0.733, 0.938, 0.859], "by_temperature_w_per_m_k": {"100 K": 0.364, "150 K": 0.537, "200 K": 0.667, "250 K": 0.766, "300 K": 0.843, "400 K": 0.953, "500 K": 1.03, "600 K": 1.07}}, "dielectric_response": {"method": "Perturbation theory in r²SCAN+rVV10 by our DFT code, on a shifted 2×2×2 mesh, with the ions' part from the harmonic modes at Γ. One soft mode can dominate that part in a cell.", "known_error": "These weren't themselves checked against measurements. In 356 oxide cells both constants were a median 2% above those of a method in VASP, whose static constant erred by about 25% against measured oxides. That one was 1.6 to 1.8 times too high for five of nine films with much La or Zr, and only 0.4 to 0.6 of the four highest measured constants, those of Nb₂O₅, SrTa₂O₆, LaLuO₃ and a bismuth borate.", "electronic_dielectric_constant": 2.77, "static_dielectric_constant": 4.8, "mean_born_charges_e": {"B": 2.09, "N": -2.02, "O": -1.77, "Si": 3.14}}, "notes_on_the_results": {"caution": ["In this cell, as last relaxed in r²SCAN+rVV10 by our DFT code, boron has only two neighbours within 2 Å at 3 of 17 sites. The learned potential's fast quench often leaves such atoms, which a real glass needn't have. In r²SCAN+rVV10, cells with them typically have a harmonic mode at 1,800 to 2,100 cm⁻¹, which cells without them lack."]}, "run_times": ["r²SCAN+rVV10 relaxation, perturbation theory with a field and Allen–Feldman sums in our DFT code (102 atoms): 362 s on 16 vCPUs (AMD EPYC)."]}